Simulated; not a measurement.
{"formula": "CaMnPdGe2", "space_group": "I-4m2", "property": "magnetic ground state among collinear orders", "method": {"name": "r²SCAN", "program": "dft", "known_error": "On metals of V to Ni other than oxides and halides in our tests, it told rightly whether a magnet has a net moment or is an antiferromagnet in 82 of 96, made strong magnets' net moments 14% too large on average, and gave moments to 13 of 22 that have no magnetic order. Its competing phases and elements may have used any of our builds. Put on one zero, their energies agreed within 0.13 meV per atom in nine of ten, but about one magnetic run in fifty ended in another state."}, "notes": ["The moments are spins alone, and a site's is that within a sphere whose radius is about 0.4 of its atom's shortest bond.", "Plain r²SCAN's moments in the antiferromagnetic metals that we tested were about right where the measured ones are large, but 1 to 2 μB too high where those are about 2 μB or less. Plain r²SCAN also gives moments, small or large, to many metals that have no magnetic order."], "caution": "Some of these results are doubtful; see the notes after them.", "structure": {"cell": {"a": 4.137, "c": 10.854}, "sites": [["Ca", "2a", 0, 0, 0], ["Mn", "2c", 0, 0.5, 0.25], ["Pd", "2d", 0, 0.5, 0.75], ["Ge", "4e", 0, 0, 0.3855]], "relaxed_in": "r²SCAN", "starting_structure": "a calculated one from the Alexandria database"}, "values": {"magnetic_order": "antiferromagnetic", "kind_of_order_is_decided_in_this_method": true, "net_moment_μB_per_formula_unit": 0.0, "site_moments_μB": {"Mn": [3.73, -3.73], "Ge": [0.09, -0.09, 0.0]}, "list_of_orders": [{"order": "the ground state's order (spins opposed in half of the Mn–Mn pairs at 4.19 Å and half at 6.11 Å)", "energy_meV_per_magnetic_atom": -44}, {"order": "parallel spins", "energy_meV_per_magnetic_atom": 0}, {"order": "spins opposed in none of the Mn–Mn pairs at 4.19 Å and all at 6.11 Å", "energy_meV_per_magnetic_atom": 6.3}, {"order": "spins opposed in all of the Mn–Mn pairs at 4.19 Å and half at 6.11 Å", "energy_meV_per_magnetic_atom": 91}]}, "ground_state": {"method": "r²SCAN", "program": "dft", "energy_above_hull_meV_per_atom": 0}, "notes_on_the_results": {"notes": ["By their coarse meshes of k-points, the list's energies can be several meV off.", "Spins are opposed in half of the Mn–Mn pairs at 4.14 Å and in all at 5.85 Å. The spins form alternating (101) layers, 3.9 Å apart.", "This is the lowest state found from four collinear starts. The list's distances and energies, per Mn, are from rougher runs with fewer k-points, on the structure relaxed from parallel spins. With the two compared states relaxed and with the full k-points, this state lies 63 meV per Mn below parallel spins.", "In its magnetic order, a distortion strains the crystal by up to 0.4%, which is averaged out in the structure that is given."]}}